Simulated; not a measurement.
{"formula": "SrCaY4S8", "space_group": "R3m", "property": "relaxed structure and formation energy", "method": {"name": "r²SCAN+rVV10", "program": "dft"}, "notes": ["A learned potential took the relaxation's first steps, and DFT finished it. No distortion of lower symmetry was looked for, except any that an order of spins or orbitals brings, so the crystal may be unstable against one.", "The hull is built from a list of measured and predicted phases of these elements, in the same method. Most of those were relaxed by a learned potential and then loosely by DFT, which in a few left the potential's cell as it was.", "In our tests the cohesive energies of 22 transition metals missed by 0.4 eV per atom on average, and a compound carries its elements' errors in proportion.", "A label such as Y1 counts that element's sites, in the structure's order.", "Our list of phases has no other structure of this formula, so none was compared.", "The gap in r²SCAN+rVV10 is typically 20 to 30% too narrow, by our tests."], "values": {"formation_energy_eV_per_atom": -2.328, "energy_above_hull_meV_per_atom": 136, "cohesive_energy_eV_per_atom": 5.62, "band_gap_eV": 2.81, "gap_is_direct": false, "least_direct_gap_eV": 2.87, "density_g_per_cm3": 3.21, "volume_Å3_per_atom": 27.34, "magnetic_order": "none", "dimensions_of_bonding": 3, "is_polar": true, "nearest_neighbours_Å": {"Y–S": 2.61, "Ca–S": 2.67, "Sr–S": 2.89}, "neighbours": {"Sr": "6 S (3 at 2.89 and 3 at 2.93 Å) [SrS₆ octahedron, angles 83 to 97°]", "Ca": "4 S (3 at 2.67 and 1 at 2.75 Å) [CaS₄ tetrahedron, angles 106 to 113°]", "Y1": "4 S (3 at 2.61 and 1 at 2.71 Å) [YS₄ tetrahedron]", "Y2": "6 S at 2.69 to 2.83 Å [YS₆ octahedron, angles 85 to 94°]", "S1": "3 Y at 2.74 Å and 1 Ca at 2.75 Å", "S2": "4 Y (1 at 2.71 and 3 at 2.83 Å)", "S3": "1 Ca at 2.67 Å, 2 Y at 2.69 Å and 1 Sr at 2.89 Å", "S4": "3 Y (1 at 2.61 and 2 at 2.79 Å) and 1 Sr at 2.93 Å"}, "shortest_distances_of_other_pairs_Å": {"Y–Y": 3.97}, "lowest_mixture_of_other_formulas": [{"formula": "CaY2S4", "space_group": "Pnma", "share_of_atoms": 0.5, "formation_energy_eV_per_atom": -2.444, "structure_is_from": "the Materials Project"}, {"formula": "SrY2S4", "space_group": "Pnma", "share_of_atoms": 0.5, "formation_energy_eV_per_atom": -2.484, "structure_is_from": "the Materials Project"}], "energy_above_that_mixture_meV_per_atom": 136}, "structure": {"cell": {"a": 8.092, "c": 20.25}, "sites": [["Sr", "3a", 0, 0, 0], ["Ca", "3a", 0, 0, 0.3748], ["Y", "3a", 0, 0, 0.6222], ["Y", "9b", 0.1698, 0.8302, 0.8313], ["S", "3a", 0, 0, 0.239], ["S", "3a", 0, 0, 0.7558], ["S", "9b", 0.1575, 0.8425, 0.0923], ["S", "9b", 0.1725, 0.8275, 0.5742]], "relaxed_in": "r²SCAN+rVV10", "before_relaxation": {"source": "a calculated one from the Alexandria database", "space_group": "R3m", "cell": {"a": 8.155, "c": 20.363}, "sites": [["Sr", "3a", 0, 0, 0], ["Ca", "3a", 0, 0, 0.3756], ["Y", "3a", 0, 0, 0.6219], ["Y", "9b", 0.1701, 0.8299, 0.8313], ["S", "3a", 0, 0, 0.239], ["S", "3a", 0, 0, 0.7557], ["S", "9b", 0.1572, 0.8428, 0.0925], ["S", "9b", 0.1723, 0.8277, 0.5742]]}}, "notes_on_the_results": {"notes": ["Through its 6 S, Sr shares edges with 6 Y, and corners with 3 Ca and 3 Y. Through its 4 S, Ca shares corners with 3 Sr and 9 Y. Through its 4 S, Y1 shares corners with 3 Sr and 9 Y (Y–S–Y 123 to 124°). Through its 6 S, Y2 shares edges with 2 Sr and 4 Y, and corners with 3 Ca and 3 Y (Y–S–Y 123 to 124°).", "The formation energy is relative to fcc Sr (ferromagnetic in r²SCAN+rVV10, unlike the real metal; the moments lower that metal by about 8 meV per Sr atom), fcc Ca, hcp Y (ferromagnetic in r²SCAN+rVV10, unlike the real metal; the moments lower that metal by about 40 meV per Y atom) and orthorhombic S₈.", "No moments survive from a start with parallel spins.", "The band gap is indirect, from the zone-boundary point k = (0, 0.5, 1) to Γ. The least direct gap lies at Γ. Here k is in the reciprocal axes of the conventional cell."], "on_the_method": {"known_error": "On compounds with a large volume per atom in our tests, it missed measured formation enthalpies by 0.06 eV per atom and volumes by 1.7% on average. Its competing phases and elements may have used any of our builds. Put on one zero, their energies agreed within 0.13 meV per atom in nine of ten, but about one magnetic run in fifty ended in another state."}}, "run_times": {"relaxation_and_ground_state": ["The learned potential PET-MAD, first guess at the structure, which DFT may not use (14 atoms): 12 s on 4 vCPUs (AMD EPYC).", "r²SCAN+rVV10 single point, 2 runs (14 atoms): 15 s (5×5×5 k-mesh) and 19 s (3×3×3 k-mesh, spin-polarised) on 4 vCPUs (AMD EPYC).", "r²SCAN+rVV10 relaxation (14 atoms, 3×3×3 k-mesh, 5 steps): 19 s on 4 vCPUs (AMD EPYC).", "r²SCAN+rVV10 single point with band energies (14 atoms, 3×3×3 k-mesh, bands at 35 k-points): 9 s on 16 vCPUs (AMD EPYC).", "r²SCAN+rVV10 single point with band energies, 2 runs (14 atoms, 3×3×3 k-mesh): 14 s (bands at 11 k-points) and 16 s (bands at 19 k-points) on 4 vCPUs (AMD EPYC).", "Together these used 8.7 vCPU-minutes."]}}